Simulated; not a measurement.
{"formula": "NaSr3Be3(BO3)3F4", "space_group": "R3m", "property": "surface energy and band edges", "of": {"face": "(1 1 -2 3)", "terminations": ["O (out of OF), with Sr (out of NaSr) at 0.55 Å, B (out of BO) at 0.82 Å, O (out of BeO2) at 0.92 Å and F at 1.07 Å beneath it as cut", "BeO (out of BeO2), with O (out of BO) at 0.15 Å, B at 0.31 Å, Na (out of NaSr) at 0.41 Å, BeO2F at 0.74 Å, F (out of OF) at 0.97 Å and SrBeB at 1.39 Å beneath it as cut"]}, "method": {"name": "r²SCAN on a slab", "program": "dft"}, "notes": ["The cut isn't flat, but goes round some atoms.", "The cut breaks 9.2 Sr–O (2.64 to 3.00 Å), 3.7 Sr–F (2.44 to 2.53 Å), 2.8 Be–O (1.58 Å) and 0.9 Na–F (2.33 Å) bonds per nm², for the two new faces together.", "The slab's two sides differ, so its energy and stress are their means, and any pair of numbers is in the order of the terminations.", "The slab is bare and stoichiometric. A learned potential (PET-OMat) chose its cut.", "The remaining notes are on the crystal's structure and ground state.", "The gap in r²SCAN is typically 20 to 30% too narrow, by our tests."], "caution": "Some of these results are doubtful; see the notes after them.", "structure": {"cell": {"a": 10.506, "c": 8.373}, "sites": [["Na", "3a", 0, 0, 0.0003], ["Sr", "9b", 0.1308, 0.8692, 0.6671], ["Be", "9b", 0.242, 0.758, 0.9687], ["B", "9b", 0.1556, 0.8444, 0.1921], ["O", "9b", 0.2297, 0.7703, 0.1554], ["O", "18c", 0.0059, 0.2413, 0.2095], ["F", "3a", 0, 0, 0.2788], ["F", "9b", 0.2397, 0.7603, 0.4977]], "relaxed_in": "r²SCAN", "starting_structure": "a measured one from the Crystallography Open Database", "slab": {"atoms": 184, "thickness_A": 19.7, "surface_cell": {"a": 6.68, "b": 16.29, "gamma": 84.4}}}, "values": {"mean_surface_energy_J_per_m2": null, "ionisation_energy_eV": null, "electron_affinity_eV": null}, "ground_state": {"method": "r²SCAN", "program": "dft", "energy_above_hull_meV_per_atom": 44, "magnetic_order": "none"}, "notes_on_the_results": {"notes": ["As cut, the slab has an electric field inside, from a polar cut or from charge that passes between its sides, and it wasn't relaxed. Another termination of this face needn't have one. Such a field tilts a slab's levels, and makes its energy depend on its thickness. So its figures are unreliable, and none is given as a value."], "on_the_method": {"known_error": "None applies, since it gives no value."}}, "run_times": {"this_property": ["The learned potential PET-OMat, first guess at the structure, which DFT may not use (23 atoms): 10 s on 4 vCPUs (AMD EPYC).", "The learned potential PET-OMat, screening and relaxations of candidate slabs, 5 runs (at most 128 atoms): from 2.2 min (1 face) to 13 min (12 faces) on 16 vCPUs, summing to 27 min.", "r²SCAN single point, 18 runs: from 17 s (46 atoms, 9 k-points, cell with vacuum) to 16 min (184 atoms, 36 k-points, cell with vacuum) on 16 vCPUs, summing to 62 min.", "r²SCAN single point, 5 runs (23 atoms): from 15 s (36 k-points) to 27 s (60 k-points) on 4 vCPUs (AMD EPYC), summing to 1.7 min.", "r²SCAN relaxation in a fixed cell (46 atoms, 6 k-points, cell with vacuum, 7 steps): 25 s on 16 vCPUs (AMD EPYC).", "r²SCAN single point with band energies (23 atoms, 3×3×3 k-mesh, bands at 1 k-point): 10 s on 4 vCPUs (AMD EPYC).", "HSE06 single point with band energies (23 atoms, 3×3×3 k-mesh, bands at 1 k-point): 16 s on 16 vCPUs (AMD EPYC).", "Together these used 24 vCPU-hours.", "These runs were for 8 cuts of its faces together."]}}